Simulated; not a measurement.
{"formula": "Hf2CuAl3", "space_group": "R-3m", "property": "plasma frequency and Fermi velocity", "method": {"name": "r²SCAN", "program": "The DFT code and BoltzTraP2 26.3.1", "known_error": "In our tests on 28 metals, its plasma frequencies missed the measured ones by 13% in the median and were mostly too high, most of all in the magnets Fe and FeSn, at 1.7 and 2.6 times the measured."}, "notes": ["BoltzTraP2 interpolated the bands from 580 irreducible k-points. The sums over the Fermi surface are at 300 K, without spin–orbit coupling. The plasma frequency is Drude's, unscreened. All electrons are taken to have one mean free path λ, which isn't calculated. Correlations that make electrons heavier are left out.", "These are the figures of the magnetic order that is given, and can change much with that order."], "caution": "The crystal's structure or ground state is in some doubt; see the notes after the results.", "structure": {"cell": {"a": 5.243, "c": 12.404}, "sites": [["Hf", "6c", 0, 0, 0.3752], ["Cu", "3a", 0, 0, 0], ["Al", "9d", 0.5, 0, 0.5]], "relaxed_in": "r²SCAN", "starting_structure": "a calculated one from the Materials Project"}, "values": {"plasma_frequency_eV": 3.75, "rms_fermi_velocity_1e5_m_per_s": 4.01, "resistivity_times_mean_free_path_1e-16_ohm_m2": 14.9, "lowest_plasma_frequency_eV": 3.7, "highest_plasma_frequency_eV": 3.85, "resistivity_times_mean_free_path_along_best_axis_1e-16_ohm_m2": 14.1, "resistivity_times_mean_free_path_along_worst_axis_1e-16_ohm_m2": 15.3, "spin_polarisation_of_current_percent": -11}, "ground_state": {"method": "r²SCAN", "program": "dft", "energy_above_hull_meV_per_atom": 0, "magnetic_order": "ferromagnetic", "kind_of_order_is_decided_in_this_method": false}, "notes_on_the_results": {"notes": ["The plasma frequency is 3.70 eV in the ab plane and 3.85 along c, with a root mean square of 3.75.", "The resistivity times λ is 15.3 × 10⁻¹⁶ Ω m² in the ab plane and 14.1 along c, with a harmonic mean of 14.9.", "The mean plasma frequency is 2.51 eV for the majority spin and 2.79 eV for the minority spin, which add in squares. In these sums the two spins have 0.23 and 0.32 states per eV and atom, with root-mean-square velocities of 4.15 and 3.90 × 10⁵ m/s. With one relaxation time, the current's spin polarisation is 11%, in favour of the minority spin.", "The remaining notes are on the crystal's structure and ground state.", "The magnetic order is undecided, since the lowest states are too close to rank with confidence. DFT often gives a metal weak moments that the real one lacks, so this one's may not be real."]}, "run_times": {"this_property": ["r²SCAN single point with band energies, 5 runs (6 atoms, 1,024 k-points, spin-polarised): from 12 s (bands at 85 k-points) to 26 s (bands at 580 k-points) on 16 vCPUs (AMD EPYC), summing to 88 s.", "BoltzTraP2, band interpolation and Boltzmann transport, 3 runs (6 atoms, 8 bands): from 7 s (85 irreducible k-points) to 9 s (580 irreducible k-points) on 4 vCPUs (Intel Xeon), summing to 24 s.", "Together these used 25 vCPU-minutes."]}}